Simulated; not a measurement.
{"formula": "HgGeI2", "space_group": "R3m", "property": "electric field gradients and quadrupole couplings", "method": {"name": "r²SCAN+rVV10", "program": "dft", "known_error": "These runs use's own PAW data, which differ from the ground state's."}, "notes": ["The gradients are for atoms at rest. Vzz is the tensor's principal value of largest size. A coupling is the size of eQVzz/h, for the isotope's tabulated quadrupole moment Q (Stone, IAEA, INDC(NDS)-0833, 2021). A site's number counts its element's sites in the structure's order.", "Spin–orbit coupling is left out, which can move the gradients at and beside Hg and I. In our tests it moved some heavy elements' by next to nothing, and Bi's in Bi₂Se₃ by over half.", "We haven't compared a gradient at Hg with measurement, so the known error doesn't cover it.", "The remaining notes are on the crystal's structure and ground state.", "The gap of a halide in r²SCAN+rVV10 is typically 25 to 35% too narrow, by our tests.", "With spin–orbit coupling a gap in r²SCAN+rVV10 is usually too narrow, so it needn't be nearer the real one than the gap without."], "caution": "The crystal's structure or ground state is in some doubt; see the notes after the results.", "values": {"sites": {"Hg": {"Vzz_1e21_V_per_m2": -1.66, "asymmetry": 0.0, "Vzz_axis": "along c", "isotope": "201Hg", "quadrupole_coupling_size_MHz": 15.5, "highest_NQR_line_MHz": 7.76}, "Ge": {"Vzz_1e21_V_per_m2": 0.55, "asymmetry": 0.0, "isotope": "73Ge", "quadrupole_coupling_size_MHz": 2.61, "highest_NQR_line_MHz": 0.435}, "I1": {"Vzz_1e21_V_per_m2": 5.03, "asymmetry": 0.0, "isotope": "127I", "quadrupole_coupling_size_MHz": 83.7, "highest_NQR_line_MHz": 25.1}, "I2": {"Vzz_1e21_V_per_m2": 5.47, "asymmetry": 0.0, "isotope": "127I", "quadrupole_coupling_size_MHz": 91.0, "highest_NQR_line_MHz": 27.3}}}, "structure": {"cell": {"a": 4.159, "c": 28.67}, "sites": [["Hg", "3a", 0, 0, 0], ["Ge", "3a", 0, 0, 0.1669], ["I", "3a", 0, 0, 0.5624], ["I", "3a", 0, 0, 0.7715]], "relaxed_in": "r²SCAN+rVV10", "starting_structure": "a calculated one from the Alexandria database"}, "ground_state": {"method": "r²SCAN+rVV10", "program": "dft", "energy_above_hull_meV_per_atom": 113, "magnetic_order": "none"}, "notes_on_the_results": {"notes": ["The remaining notes are on the crystal's structure and ground state.", "The crystal's strongest bonds, judged by their lengths, formed layers before its relaxation, and now form a three-dimensional network."]}, "run_times": {"this_property": ["r²SCAN+rVV10 single point with electric field gradients (4 atoms, 338 k-points): 21 s on 4 vCPUs (Intel Xeon)."]}}